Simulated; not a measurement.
{"material": "amorphous SiO₂/largely crystalline HfO₂ with an oxide layer of 75% Y and 25% Ge", "family": "dipole layers between amorphous silica and largely crystalline hafnia", "design": {"dopant": "Y", "codopant": "Ge", "share": 25}, "added_cations_1e14_per_cm2": {"Ge": 1.81, "Y": 5.44}, "method": "Learned potentials made this structure. NEP89 quenched the two films, and PET-MAD relaxed them, and then, with every mass set to 25 u, melted the middle of the stack at 5000 K, held it at 3200 K for 4.5 ps, cooled it to 1400 K in 9 ps and then to 100 K, and relaxed it. r²SCAN at 500 eV (PAW, Γ point, dipole correction) then relaxed it for up to 12 steps, towards 0.12 eV/Å. Atoms tagged 0 stayed where the potentials put them, and those tagged 2 moved as one body. The undoped stacks' and crystalline oxides' values were calculated beforehand in the DFT code, with the same PAW files. A threshold shift is the vacuum step of a blank, which is the same stack with a layer of HfO₂, less this stack's.", "check_against_measurements": "This method missed its check: for six elements, differences between mean shifts were 0.32 V off, where 0.25 was allowed and predicting no change gives 0.44. That supports a large change's direction, and not its size. The other quantities are unchecked. No measured shift was compared for Ge. Measured with Y alone, in other stacks: −0.14 V for 0.1 nm of its oxide, and −0.22 V for 0.7 nm (Zheng et al., IEEE Transactions on Electron Devices, 2022).", "limits": "There is no silicon channel, gate metal or fixed charge, and the layer was put at the interface by hand. The potentials have no explicit long-range electrostatics. PET-MAD's energies favour large dipoles more than r²SCAN's do, so it probably exaggerates differences between layers. The slab's free faces can set its gap. The melt's height is fixed by an assumed volume for each oxide, which the added thickness mostly repeats.", "note": "This is one small glass. Its step scatters from glass to glass by 0.6 to 1.2 V, depending on the layer, so only the mean of many is a prediction. A state's shares are as the DFT code divides it among the atoms, and another division would give other shares.", "zero_of_the_shifts": "The blank only adds HfO₂ to HfO₂, which should shift nothing, yet its vacuum step lies 0.26 ± 0.05 V from that of the stack with no layer, for an unknown cause. So the zero of these shifts is unsure by about that much, and those from the blank were mostly more negative than the measured ones.", "threshold_shift_of_all_cells_V": {"mean": -0.322, "standard_error": 0.075, "cells": 128, "mean_from_the_stack_with_no_layer": -0.057}, "r2SCAN": {"vacuum_step_hafnia_less_silica_eV": -1.01, "slab_gap_eV": 4.549, "highest_filled_state_shares": {"O": 0.95, "Si": 0.0, "Hf": 0.04, "Ge": 0.0, "Y": 0.01}, "lowest_empty_state_shares": {"O": 0.42, "Si": 0.0, "Hf": 0.56, "Ge": 0.0, "Y": 0.01}, "threshold_shift_V": -0.886, "largest_force_left_eV_per_angstrom": 0.12, "dopants": {"Ge": {"effective_coordination_number": 3.82, "oxygen_bond_angstrom": 1.733, "share_of_its_oxygens_on_Si": 0.62, "share_of_its_oxygens_on_Hf": 0.12}, "Y": {"effective_coordination_number": 5.49, "oxygen_bond_angstrom": 2.264, "share_of_its_oxygens_on_Si": 0.6, "share_of_its_oxygens_on_Hf": 0.36}}, "Si_O_Si_bridges": 40, "oxygens_on_one_Si": 16, "O_O_bonds": 0}, "structure_from_the_learned_potentials": {"cell_angstrom": [10.5, 10.5, 29.0], "elements": "O O O O Si Si O Si Si Si Si O O Si O O O O Si O O O Si O O O Si Si O Si Si Si Si O O O O Si O O O Si O Si O O O O Si O O O O O O Si Si O Si O O O O O Si O O O O Si O O Hf O O O O O O O O O O O O O O Hf O Hf O Hf O O Hf O O O O O Hf Hf O Hf O O O O O Hf O Hf Hf Hf O Hf O Hf O Hf O O O O O O Hf Hf Hf O Hf O O O Hf Hf Hf O O O O Hf Hf O O O O O Ge Ge O O O O O O O Y Y Y Y Y O O Y", "tags": "111001101011111101001001001001000101011101111011100000110100111010100101112111121122211222112212121121212222222112221212121211122212112121121112111111111111111111111", "positions_angstrom": [[0.214, 1.792, 12.311], [8.944, 4.265, 12.605], [1.255, 3.853, 10.978], [1.158, 9.436, 7.246], [10.282, 9.322, 8.052], [6.005, 8.192, 9.984], [4.91, 1.086, 11.778], [3.871, 9.848, 6.56], [1.216, 3.064, 12.366], [7.702, 5.45, 6.512], [4.036, 0.106, 9.442], [7.562, 9.712, 16.189], [1.212, 6.417, 10.648], [1.839, 9.341, 13.634], [7.569, 8.59, 10.286], [1.177, 3.933, 13.77], [6.388, 6.367, 6.312], [2.722, 2.412, 12.464], [8.786, 3.986, 8.905], [4.925, 8.612, 6.39], [10.198, 4.73, 9.155], [4.45, 1.598, 8.882], [5.206, 7.167, 7.073], [9.1, 10.22, 11.877], [5.641, 7.363, 8.638], [8.546, 9.056, 5.472], [6.195, 4.171, 15.983], [4.771, 2.083, 7.368], [7.656, 3.997, 5.777], [1.123, 5.005, 9.85], [1.164, 9.407, 5.634], [3.706, 4.853, 7.968], [9.131, 0.048, 5.875], [4.731, 4.902, 9.306], [3.899, 6.18, 7.033], [8.215, 3.264, 10.2], [9.299, 10.493, 7.505], [7.779, 3.717, 11.688], [6.628, 10.404, 13.747], [6.459, 5.56, 16.732], [9.624, 7.906, 7.592], [9.072, 8.968, 10.829], [4.27, 5.016, 12.106], [9.881, 0.578, 13.008], [5.194, 9.594, 10.011], [0.422, 7.996, 5.226], [2.873, 0.378, 10.555], [5.478, 7.039, 11.056], [5.136, 5.357, 10.817], [3.931, 3.467, 7.137], [6.352, 2.299, 7.236], [4.395, 0.877, 6.325], [0.125, 0.099, 5.169], [2.744, 9.601, 5.375], [8.98, 1.196, 14.175], [3.319, 0.955, 12.015], [9.46, 7.758, 5.956], [1.581, 8.553, 12.22], [7.792, 2.586, 6.583], [8.871, 6.288, 5.736], [6.645, 4.868, 11.346], [7.204, 2.406, 12.476], [2.931, 10.47, 13.221], [8.246, 1.367, 5.593], [6.377, 9.484, 15.076], [8.867, 2.793, 7.794], [4.902, 2.101, 14.281], [2.251, 5.004, 8.667], [7.91, 5.144, 8.117], [0.672, 7.233, 11.945], [3.472, 9.816, 8.148], [10.158, 9.345, 9.661], [1.18, 2.686, 17.466], [5.854, 7.882, 18.026], [1.447, 9.508, 23.829], [1.876, 5.717, 15.984], [2.328, 8.594, 14.94], [8.084, 4.311, 18.457], [5.627, 9.533, 19.891], [6.69, 6.01, 23.831], [3.125, 9.446, 20.145], [3.054, 6.095, 20.075], [1.762, 7.758, 22.012], [9.505, 9.513, 23.779], [9.501, 6.017, 23.786], [8.515, 0.723, 18.147], [3.225, 2.433, 20.246], [5.542, 0.76, 23.4], [4.292, 4.267, 21.819], [8.134, 6.013, 22.309], [4.721, 3.656, 16.327], [4.495, 7.74, 19.63], [4.292, 0.76, 21.814], [7.017, 4.262, 22.016], [7.153, 6.202, 18.454], [7.016, 0.761, 22.015], [3.183, 7.768, 17.999], [4.248, 6.02, 23.777], [0.455, 9.557, 19.992], [0.654, 7.85, 18.098], [5.546, 4.262, 23.403], [4.489, 0.808, 19.677], [7.016, 7.762, 22.018], [4.122, 4.224, 19.709], [1.765, 0.76, 22.012], [9.544, 0.761, 21.825], [9.504, 2.511, 23.78], [6.69, 9.512, 23.831], [1.762, 4.264, 22.006], [2.88, 9.509, 22.295], [4.249, 9.512, 23.769], [9.849, 0.766, 19.719], [1.872, 9.465, 18.526], [0.299, 0.76, 23.406], [9.543, 4.264, 21.826], [5.541, 7.761, 23.404], [10.094, 2.415, 16.294], [0.3, 4.26, 23.407], [9.564, 5.296, 15.312], [0.297, 7.758, 23.41], [8.372, 9.549, 20.125], [1.446, 6.006, 23.83], [8.399, 7.83, 18.226], [1.446, 2.513, 23.823], [5.535, 5.867, 19.61], [5.583, 2.818, 19.405], [7.282, 2.419, 18.423], [2.882, 6.011, 22.298], [8.132, 9.512, 22.308], [4.249, 2.512, 23.768], [9.719, 4.306, 19.661], [6.69, 2.511, 23.827], [6.668, 4.396, 14.442], [2.463, 2.392, 15.967], [8.134, 2.511, 22.306], [9.791, 7.781, 19.707], [2.881, 2.513, 22.293], [5.936, 0.79, 18.076], [8.405, 2.406, 20.172], [9.544, 7.758, 21.825], [0.393, 6.013, 19.864], [1.688, 5.97, 18.242], [7.09, 9.513, 18.424], [4.291, 7.76, 21.816], [3.259, 0.524, 18.115], [0.279, 4.517, 17.888], [4.288, 5.93, 14.642], [9.632, 7.668, 11.618], [5.964, 1.387, 13.126], [0.642, 5.513, 14.766], [6.15, 7.952, 14.609], [8.398, 6.109, 20.19], [7.175, 2.893, 16.406], [2.778, 4.204, 18.247], [0.38, 10.119, 13.955], [0.357, 2.508, 19.472], [0.762, 6.492, 13.35], [4.073, 7.667, 15.868], [4.372, 1.378, 16.348], [5.956, 6.172, 13.395], [8.76, 3.421, 14.665], [9.592, 0.325, 16.133], [0.643, 0.461, 17.789], [4.939, 9.821, 15.766], [3.458, 3.914, 14.463]]}, "structure_after_r2SCAN": {"cell_angstrom": [10.5, 10.5, 29.0], "elements": "O O O O Si Si O Si Si Si Si O O Si O O O O Si O O O Si O O O Si Si O Si Si Si Si O O O O Si O O O Si O Si O O O O Si O O O O O O Si Si O Si O O O O O Si O O O O Si O O Hf O O O O O O O O O O O O O O Hf O Hf O Hf O O Hf O O O O O Hf Hf O Hf O O O O O Hf O Hf Hf Hf O Hf O Hf O Hf O O O O O O Hf Hf Hf O Hf O O O Hf Hf Hf O O O O Hf Hf O O O O O Ge Ge O O O O O O O Y Y Y Y Y O O Y", "tags": "111001101011111101001001001001000101011101111011100000110100111010100101112111121122211222112212121121212222222112221212121211122212112121121112111111111111111111111", "positions_angstrom": [[0.146, 1.815, 12.227], [8.925, 4.25, 12.549], [1.207, 3.896, 10.954], [1.158, 9.436, 7.246], [10.282, 9.322, 8.052], [5.975, 8.187, 9.987], [4.848, 1.141, 11.683], [3.871, 9.848, 6.56], [1.148, 3.083, 12.318], [7.702, 5.45, 6.512], [4.021, 0.11, 9.441], [7.496, 9.712, 16.052], [1.185, 6.463, 10.575], [1.806, 9.373, 13.563], [7.54, 8.59, 10.259], [1.106, 3.937, 13.724], [6.388, 6.367, 6.312], [2.65, 2.426, 12.409], [8.786, 3.986, 8.905], [4.925, 8.612, 6.39], [10.191, 4.744, 9.114], [4.45, 1.598, 8.882], [5.206, 7.167, 7.073], [9.039, 10.242, 11.81], [5.641, 7.363, 8.638], [8.546, 9.056, 5.472], [6.156, 4.123, 15.852], [4.771, 2.083, 7.368], [7.656, 3.997, 5.777], [1.105, 5.033, 9.818], [1.164, 9.407, 5.634], [3.706, 4.853, 7.968], [9.131, 0.048, 5.875], [4.75, 4.889, 9.267], [3.899, 6.18, 7.033], [8.203, 3.251, 10.175], [9.299, 10.493, 7.505], [7.748, 3.704, 11.651], [6.552, 10.367, 13.595], [6.441, 5.529, 16.562], [9.624, 7.906, 7.592], [9.038, 8.972, 10.796], [4.216, 4.976, 12.038], [9.826, 0.599, 12.928], [5.152, 9.58, 10.034], [0.422, 7.996, 5.226], [2.815, 0.385, 10.508], [5.45, 7.014, 11.035], [5.115, 5.332, 10.785], [3.931, 3.467, 7.137], [6.352, 2.299, 7.236], [4.395, 0.877, 6.325], [0.125, 0.099, 5.169], [2.744, 9.601, 5.375], [8.91, 1.192, 14.092], [3.266, 0.984, 11.956], [9.46, 7.758, 5.956], [1.57, 8.578, 12.153], [7.792, 2.586, 6.583], [8.871, 6.288, 5.736], [6.618, 4.85, 11.313], [7.178, 2.371, 12.383], [2.912, 10.496, 13.169], [8.246, 1.367, 5.593], [6.322, 9.467, 14.942], [8.867, 2.793, 7.794], [4.862, 2.09, 14.182], [2.251, 5.004, 8.667], [7.91, 5.144, 8.117], [0.656, 7.264, 11.88], [3.472, 9.816, 8.148], [10.15, 9.342, 9.655], [1.133, 2.654, 17.366], [5.769, 7.851, 17.871], [1.371, 9.477, 23.673], [1.837, 5.732, 15.885], [2.25, 8.627, 14.887], [8.006, 4.278, 18.329], [5.552, 9.501, 19.736], [6.614, 5.979, 23.676], [3.049, 9.41, 19.994], [2.979, 6.065, 19.926], [1.686, 7.727, 21.856], [9.429, 9.482, 23.624], [9.425, 5.986, 23.631], [8.437, 0.697, 18.002], [3.142, 2.4, 20.081], [5.466, 0.73, 23.245], [4.216, 4.237, 21.663], [8.058, 5.983, 22.154], [4.686, 3.623, 16.226], [4.419, 7.709, 19.48], [4.216, 0.73, 21.658], [6.942, 4.232, 21.86], [7.08, 6.171, 18.297], [6.941, 0.731, 21.86], [3.102, 7.734, 17.863], [4.172, 5.989, 23.621], [0.382, 9.523, 19.86], [0.568, 7.818, 17.962], [5.47, 4.231, 23.248], [4.408, 0.784, 19.527], [6.94, 7.731, 21.863], [4.051, 4.192, 19.558], [1.689, 0.73, 21.856], [9.468, 0.731, 21.67], [9.428, 2.481, 23.625], [6.615, 9.481, 23.676], [1.686, 4.233, 21.85], [2.804, 9.479, 22.14], [4.173, 9.482, 23.613], [9.773, 0.732, 19.577], [1.788, 9.43, 18.392], [0.223, 0.729, 23.251], [9.467, 4.233, 21.671], [5.466, 7.73, 23.249], [10.049, 2.393, 16.195], [0.224, 4.23, 23.252], [9.509, 5.338, 15.212], [0.221, 7.728, 23.254], [8.297, 9.523, 19.967], [1.37, 5.976, 23.674], [8.319, 7.804, 18.066], [1.371, 2.483, 23.667], [5.45, 5.833, 19.433], [5.501, 2.792, 19.258], [7.206, 2.386, 18.291], [2.806, 5.981, 22.143], [8.056, 9.481, 22.152], [4.173, 2.482, 23.612], [9.646, 4.282, 19.515], [6.615, 2.481, 23.672], [6.623, 4.336, 14.311], [2.407, 2.372, 15.855], [8.058, 2.481, 22.151], [9.703, 7.755, 19.555], [2.805, 2.482, 22.138], [5.856, 0.767, 17.938], [8.32, 2.364, 20.023], [9.468, 7.728, 21.67], [0.312, 5.99, 19.733], [1.613, 5.949, 18.127], [7.007, 9.484, 18.271], [4.215, 7.729, 21.66], [3.178, 0.486, 17.975], [0.215, 4.487, 17.763], [4.261, 5.91, 14.564], [9.606, 7.687, 11.598], [5.922, 1.384, 13.029], [0.594, 5.534, 14.683], [6.138, 7.93, 14.504], [8.317, 6.091, 20.032], [7.145, 2.86, 16.282], [2.707, 4.181, 18.098], [0.345, 10.148, 13.85], [0.27, 2.48, 19.353], [0.761, 6.503, 13.27], [4.009, 7.657, 15.762], [4.297, 1.34, 16.221], [5.927, 6.156, 13.338], [8.746, 3.426, 14.609], [9.523, 0.304, 16.021], [0.566, 0.437, 17.672], [4.884, 9.795, 15.632], [3.411, 3.911, 14.376]]}, "run_times": ["melt and quench of 2 cells with the learned potential PET-MAD, 64 runs (165 atoms): 2,286 to 6,324 s each on 4 vCPUs (AMD EPYC, Intel Xeon).", "r²SCAN relaxation, 128 runs (165 atoms): 93 to 1,275 s each on 16 vCPUs (AMD EPYC, Intel Xeon).", "HSE06 single point, 4 runs (165 atoms): 415 to 929 s each on 16 vCPUs (AMD EPYC, Intel Xeon)."]}